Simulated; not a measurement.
{"formula": "Cs2Ni3Se4", "space_group": "Fmmm", "property": "quasiparticle band gap", "method": {"name": "G₀W₀ from r²SCAN with the DFT code's correction for the incomplete basis, without phonons or spin–orbit coupling, but for the values that name the coupling", "program": "The DFT code, with the basis correction from", "known_error": "In our tests on 9 compounds of Fe, Co or Ni, G₀W₀ from r²SCAN with the basis correction and the self-energy's diagonal alone missed 9 measured band gaps by 0.3 eV on average (by 35% in the median) and by 0.4 at worst, and was too wide in 8 and too narrow in 1. Spin–orbit coupling was included in 7 of those tests."}, "notes": ["If the gap lies between d levels of Ni, it is among the least sure in GW, and can change by over 0.5 eV with the functional that GW starts from.", "For the gap with spin–orbit coupling, each band edge is moved as the coupling moves it in r²SCAN.", "Coordinates of k are in the reciprocal axes of the conventional cell."], "structure": {"cell": {"a": 6.156, "b": 10.51, "c": 14.463}, "sites": [["Cs", "8i", 0, 0, 0.34], ["Ni", "4a", 0, 0, 0], ["Ni", "8e", 0.25, 0.25, 0], ["Se", "16m", 0, 0.1676, 0.1046]], "relaxed_in": "r²SCAN+rVV10", "starting_structure": "a calculated one from the Materials Project"}, "values": {"band_gap_eV": 1.51, "gap_type": "indirect", "valence_top_at": "near k = (0.68, 0, 0)", "conduction_bottom_at": "near k = (0.4, 0, 1)", "least_direct_gap_eV": 1.69, "least_direct_gap_at": "near k = (0.23, 0.75, 0.96)", "numerical_error_eV": 0.25, "quasiparticle_weight_at_valence_top": 0.68, "quasiparticle_weight_at_conduction_bottom": 0.7, "gap_between_the_same_states_in_r²SCAN_eV": 0.85, "gap_between_the_same_states_with_bare_exchange_eV": 8.9, "band_gap_with_spin_orbit_eV": 1.5, "least_direct_gap_with_spin_orbit_eV": 1.69}, "ground_state": {"method": "r²SCAN+rVV10", "program": "dft", "energy_above_hull_meV_per_atom": 0, "band_gap_eV": 0.84, "magnetic_order": "none"}, "notes_on_the_results": {"notes": ["G₀W₀ starts from r²SCAN without rVV10, whose gap on this structure is 0.85 eV.", "On 64 k-points, with the screening and the empty bands cut off at 100 eV, G₀W₀'s gap is an unconverged 1.53 eV between the final edge states. Extrapolating the mesh, from 32 and 64 points, changes that by +0.01 eV. The DFT code's own correction for the incomplete basis, taken from two further runs on that finer mesh, one without it and one with it and with the program's own choice of bands and screening cutoff, changes it by −0.03 eV. An edge lies between the mesh's points, where the correction is interpolated. The numerical error is about ±0.25 eV, mostly from the basis. The basis's share of that error isn't measured for this crystal, but is taken as 40% of the correction, and at least 0.25 eV.", "The compact d levels of Ni converge very slowly with the basis in GW, so where they form a band edge, the gap rests on the DFT code's correction for that basis, and may be off by a few tenths of an eV.", "Spin–orbit coupling changes r²SCAN's gap by under 0.02 eV.", "As is usual, this G₀W₀ takes only the self-energy's diagonal, and linearises the quasiparticle equation. The weights Z are from the runs without the basis correction.", "The DFT code gives the quasiparticle levels and their correction for the basis, and our own scripts extrapolate them in k-points and interpolate them onto a denser mesh of k-points."]}, "run_times": {"this_property": ["G₀W₀@r²SCAN quasiparticle energies with their ground state, 2 runs (9 atoms, 599 bands, 100 eV screening cutoff): 26 s (32 k-points) and 43 s (4×4×4 k-mesh) on 16 vCPUs (Intel Xeon).", "r²SCAN+rVV10 single point with band energies, 2 runs (9 atoms, 5×5×5 k-mesh): 16 s (bands at 4 k-points) and 24 s (bands at 18 k-points) on 4 vCPUs.", "G₀W₀@r²SCAN quasiparticle energies without the basis correction, with their ground state (9 atoms, 4×4×4 k-mesh, 599 bands, 100 eV screening cutoff): 26 s on 16 vCPUs (Intel Xeon).", "G₀W₀@r²SCAN quasiparticle energies with the basis correction, with their ground state (9 atoms, 4×4×4 k-mesh, 378 bands, 100 eV screening cutoff): 3.4 min on 16 vCPUs (Intel Xeon).", "r²SCAN single point, 2 runs (9 atoms): 7 s (45 k-points) and 13 s (192 k-points) on 4 vCPUs (AMD EPYC).", "r²SCAN single point with band energies (9 atoms, 5×5×5 k-mesh, bands at 122 k-points): 11 s on 16 vCPUs (AMD EPYC).", "r²SCAN single point with band energies, 2 runs (9 atoms, 5×5×5 k-mesh): 13 s (bands at 30 k-points) and 18 s (bands at 61 k-points) on 4 vCPUs (AMD EPYC).", "r²SCAN+SOC single point with band energies (9 atoms, 63 k-points, with a search for the band edges over many further k-points): 21 s on 16 vCPUs (Intel Xeon).", "r²SCAN single point with band energies (9 atoms, 5×5×5 k-mesh, bands at 5 k-points): 20 s on 4 vCPUs (Intel Xeon).", "Together these used 96 vCPU-minutes."]}}